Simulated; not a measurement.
{"property": "hyperfine couplings of a paramagnetic defect, as ESR and ENDOR would see them", "host": "β-Ga₂O₃", "formula": "Ga2O3", "defect": "S on a site of O next to Zn on a site of Ga", "symbol": "S_O–Zn_Ga", "charge": 0, "spin_S": "1/2", "lies_on": "site 1 of Ga's 2 kinds (4 O at a mean 1.84 Å in the crystal) and site 1 of O's 3 kinds (3 Ga at a mean 1.91 Å in the crystal)", "method": "Every coupling is calculated by DFT, and not measured, in the plane-wave PAW program VASP 6.6.1 (a patched build), with the tensors as in Szász, Hornos, Marsman and Gali (Phys. Rev. B 88, 075202). Each is under its method's name: the screened hybrid HSE06; DD-PBE0, an unscreened hybrid with a share of 1/ε∞ = 0.265 of exact exchange (with ε∞ from r²SCAN in our DFT code); the meta-GGA r²SCAN; or the GGA PBEsol. With less exact exchange a trapped carrier tends to spread further. The cell has 170 sites, on r²SCAN's lattice from our DFT code, with the Γ point alone, a cutoff of 405 eV and the PAW files Ga_d_GW, O, S_GW and Zn_GW. The starting structure and the spin came from an earlier search over sites, shapes and spins, in r²SCAN and HSE06 in our DFT code. HSE06 relaxed it at that spin, aiming at forces under 0.05 eV/Å. Each method was then made self-consistent at that one structure and spin, from HSE06's orbitals. The contact term includes VASP's perturbative term for the core's polarisation at O, which VASP finds with a GGA's potential in every method. It leaves out the frozen core's polarisation at Ga, S and Zn. The calculation is scalar-relativistic, with no spin–orbit coupling, and so has no g shift and no orbital term. It has no vibrations either. Nuclear spins, moments and abundances are from EasySpin's table, after Stone (IAEA INDC(NDS)-0658 and 0650). For Zn the quadrupole moment is from Stone's later table (INDC(NDS)-0833).", "lab_check": "For nuclei other than transition-metal guests' own, the method passed its check against 73 measured couplings of 45 centres: HSE06's median error in a coupling's size was 7%, with 65 within 30%. DD-PBE0's was 7%, r²SCAN's 10% and PBEsol's 19%. HSE06's median error in 16 measured quadrupole couplings' sizes was 8%, and 58 of 71 centres had the point group of their source's model. Signs weren't checked, and many of the measured values were read from abstracts or from others' tables. Another 8 measured centres have no finished calculation.", "known_error": "In tests in HSE06 on a few centres, the largest coupling of the atom with the most spin changed by up to 7% in a cell twice as large (5 centres, in SiC, AlN, Si₃N₄ and HfO₂), by up to 3% with a higher cutoff and finer grids (9 centres), and by under 1% when relaxed further (10). In the first two of those tests, weaker couplings changed by up to 11% and 6%. All of those were at the Γ point. For five more centres in smaller cells of InGaZnO₄, In₂O₃ and ZnO, three of them at a mean-value point, the higher cutoff and finer grids changed none by over 4%. In narrower gaps the spin reaches further, and the errors are larger: for Se⁺ in Si, in PBEsol, 512 sites on a mesh changed the nearest Si's coupling by about 20%, and a weaker one by over a factor of two. Each PAW file was tested on a few small radicals or free ions, against all-electron X2C in PySCF in the same functional, with the coupling's operator by our own code. Each isotope below has VASP's error in a for the worst test with s-like spin, and for the worst with pure p or d spin, whose a comes from polarisation alone, where there was such a test. Those errors are percentages of the all-electron HSE06 value, and a positive one lies on the side away from zero. With p or d spin, much of r²SCAN's and PBEsol's difference from HSE06 in a is this error in the core's treatment, so b and the atoms' spins compare the functionals more fairly. The field gradients weren't tested in that way. Quadrupole couplings of B, Zn, Ga, Ge and In may be somewhat off. Searching 61 defects again, with three times the random moves, found a lower state at 7 of their 183 stable charges (4%).", "definitions": "Couplings are for H = S·A·I, with the state's whole spin S, and include the sign of the isotope's magnetic moment. The isotropic part a is the contact term. The axial part b is half of the dipolar principal value of largest size, so an axial tensor has a + 2b along its axis and a − b across it. At g = 2, 28.0 MHz splits a line by 1 mT. Vzz is the electric field gradient's principal value of largest size, and η is |Vxx − Vyy|/|Vzz|. In the methods other than HSE06, b and Vzz are from the principal values whose axes lie nearest to HSE06's. An atom's spin is the net spin, in electrons, of all the space that is nearer to it than to any other atom, so a vacancy's is shared among its neighbours. The parts by angular momentum are those within its PAW sphere, which misses much of a diffuse orbital and can take in some of a neighbour's. Places are in Å from the defect's middle. They and the axes are in the Cartesian frame of the primitive cell below. A small v is a vacancy.", "notes": ["In the search this charge was never the lowest, at any Fermi level in the gap, so it would be seen only out of equilibrium, as after light or irradiation."], "structure_in_HSE06": {"in_words": "One S lies 0.31 Å from a 3-fold site of O, with 1 Zn at 2.31 Å, 2 Ga at 2.31 to 2.32 Å and 5 O at 2.89 to 2.96 Å. One Zn lies 0.66 Å from a 4-fold site of Ga, with 3 O at 1.87 to 1.89 Å and 1 S at 2.31 Å. Those two atoms are 2.31 Å apart.", "atoms_as_element_x_y_z_spin": ["S 0.44 0.00 1.07 0.73", "Zn -0.44 0.00 -1.07 0.02", "O -1.31 1.63 -0.78 0.04", "O -1.31 -1.63 -0.78 0.04", "O 1.23 0.00 -1.95 0.00", "Ga -0.14 1.65 2.58 0.00", "Ga -0.13 -1.65 2.59 0.00"]}, "spin_on_all_atoms_by_element": {"HSE06": {"Ga": 0.0, "O": 0.25, "S": 0.73, "Zn": 0.02}, "DD-PBE0": {"Ga": 0.0, "O": 0.25, "S": 0.73, "Zn": 0.02}, "r²SCAN": {"Ga": -0.01, "O": 0.31, "S": 0.67, "Zn": 0.03}, "PBEsol": {"Ga": 0.01, "O": 0.37, "S": 0.59, "Zn": 0.03}}, "isotopes": {"³³S": {"I": "3/2", "γ/2π_MHz/T": 3.272, "Q_barn": -0.0678, "natural_abundance_percent": 0.76, "tests_on_radicals": {"with s-like spin": {"all_electron_a_in_HSE06_MHz": 230, "VASP's_error_percent": {"HSE06": 1, "r²SCAN": -3, "PBEsol": 3}}, "with pure p spin": {"all_electron_a_in_HSE06_MHz": 34.3, "VASP's_error_percent": {"HSE06": -1, "r²SCAN": -18, "PBEsol": 18}}, "VASP's_error_in_b_in_HSE06_percent": 0}}, "⁶⁷Zn": {"I": "5/2", "γ/2π_MHz/T": 2.669, "Q_barn": 0.122, "natural_abundance_percent": 4.1, "tests_on_radicals": {"with s-like spin": {"all_electron_a_in_HSE06_MHz": 577, "VASP's_error_percent": {"HSE06": -2, "r²SCAN": -1, "PBEsol": 0}}, "VASP's_error_in_b_in_HSE06_percent": 3}}, "⁶⁹Ga": {"I": "3/2", "γ/2π_MHz/T": 10.248, "Q_barn": 0.171, "natural_abundance_percent": 60.108, "tests_on_radicals": {"with s-like spin": {"all_electron_a_in_HSE06_MHz": 1783, "VASP's_error_percent": {"HSE06": -1, "r²SCAN": -3, "PBEsol": 0}}, "with pure p spin": {"all_electron_a_in_HSE06_MHz": -310, "VASP's_error_percent": {"HSE06": 22, "r²SCAN": 31, "PBEsol": 5}}, "VASP's_error_in_b_in_HSE06_percent": -2}}, "¹⁷O": {"I": "5/2", "γ/2π_MHz/T": -5.774, "Q_barn": -0.0256, "natural_abundance_percent": 0.038, "tests_on_radicals": {"with s-like spin": {"all_electron_a_in_HSE06_MHz": -275, "VASP's_error_percent": {"HSE06": 3, "r²SCAN": 15, "PBEsol": 6}}, "with pure p spin": {"all_electron_a_in_HSE06_MHz": -58.8, "VASP's_error_percent": {"HSE06": 5, "r²SCAN": 69, "PBEsol": 19}}, "VASP's_error_in_b_in_HSE06_percent": 2}}}, "about_the_shells": "No symmetry was imposed on the runs. The approximate point group has those of the crystal's operations that keep the nearby atoms within 0.07 Å (0.2 Å in a flexible network, if its bonds match), and the main spins and their couplings within 15%, in HSE06 or on a mesh if one was run. Spins and tensors are averaged over it, since the supercell and its k-point often have less symmetry than the defect. Where they split like nuclei by more than that, the group found is too low. A shell is the nuclei of one element that lie about as far from the defect's middle and whose principal values match within about 5% of the largest, by symmetry or by chance. Its values are their mean, and its place, neighbours and axis are those of one of them. Only the defect's own atoms, those with the most spin and the most strongly coupled are given, and none that lies nearly as close to the defect's image in the next cell. The values are for one frozen structure, whose spin can be gathered on fewer atoms than ESR finds. A real centre that hops or tunnels between like distortions shows their average, and one on another of the host's sites may differ.", "approximate_point_group": "Cs", "shells": [{"nucleus": "³³S", "count": 1, "role": "the defect's own and the one with the most spin in HSE06", "place_Å": "0.44 0.00 1.07", "neighbours": "1 Zn at 2.31 Å and 2 Ga at 2.31 to 2.32 Å", "spin_on_each_atom": {"HSE06": 0.728, "DD-PBE0": 0.735, "r²SCAN": 0.667, "PBEsol": 0.59}, "spin_in_its_sphere_in_HSE06": {"s": 0.015, "p": 0.463, "d": 0.001}, "isotropic_a_MHz": {"HSE06": 19.9, "DD-PBE0": 18.7, "r²SCAN": 47.6, "PBEsol": 19.5}, "axial_b_MHz": {"HSE06": 73.7, "DD-PBE0": 74.5, "r²SCAN": 67.1, "PBEsol": 60.4}, "principal_values_in_HSE06_MHz": [167, -54.3, -53.4], "axis_of_b_in_HSE06": "0.98 0.00 0.17", "quadrupole_coupling_eQVzz/h_MHz": {"HSE06": -38.2, "DD-PBE0": -38.7, "r²SCAN": -33.2, "PBEsol": -28.8}, "η_in_HSE06": 0.02}, {"nucleus": "⁶⁷Zn", "count": 1, "role": "the defect's own", "place_Å": "-0.44 0.00 -1.07", "from_the_nearest_atom_with_the_most_spin_Å": 2.31, "neighbours": "3 O at 1.87 to 1.89 Å and 1 S at 2.31 Å", "spin_on_each_atom": {"HSE06": 0.021, "DD-PBE0": 0.021, "r²SCAN": 0.027, "PBEsol": 0.031}, "spin_in_its_sphere_in_HSE06": {"s": -0.004, "p": 0.002, "d": 0.017}, "isotropic_a_MHz": {"HSE06": -16.0, "DD-PBE0": -16.0, "r²SCAN": -18.2, "PBEsol": -11.5}, "axial_b_MHz": {"HSE06": 2.88, "DD-PBE0": 2.84, "r²SCAN": 3.58, "PBEsol": 3.62}, "principal_values_in_HSE06_MHz": [-20.0, -17.9, -10.3], "axis_of_b_in_HSE06": "0.23 0.00 0.97", "quadrupole_coupling_eQVzz/h_MHz": {"HSE06": 34.8, "DD-PBE0": 34.9, "r²SCAN": 34.9, "PBEsol": 34.0}, "η_in_HSE06": 0.11}, {"nucleus": "⁶⁹Ga", "count": 2, "place_Å": "-0.13 -1.65 2.59", "from_the_nearest_atom_with_the_most_spin_Å": 2.32, "neighbours": "5 O at 1.94 to 2.12 Å and 1 S at 2.32 Å", "spin_on_each_atom": {"HSE06": -0.002, "DD-PBE0": -0.002, "r²SCAN": -0.004, "PBEsol": -0.001}, "spin_in_its_sphere_in_HSE06": {"s": -0.003, "p": -0.004}, "isotropic_a_MHz": {"HSE06": -50.4, "DD-PBE0": -50.3, "r²SCAN": -54.0, "PBEsol": -45.5}, "axial_b_MHz": {"HSE06": -0.71, "DD-PBE0": -0.72, "r²SCAN": -1.14, "PBEsol": -0.54}, "principal_values_in_HSE06_MHz": [-51.8, -49.8, -49.6], "axis_of_b_in_HSE06": "0.57 0.61 -0.55", "quadrupole_coupling_eQVzz/h_MHz": {"HSE06": -9.4, "DD-PBE0": -9.39, "r²SCAN": -10.2, "PBEsol": -10.2}, "η_in_HSE06": 0.98}, {"nucleus": "¹⁷O", "count": 2, "place_Å": "2.70 -1.51 0.09", "from_the_nearest_atom_with_the_most_spin_Å": 2.89, "neighbours": "3 Ga at 1.84 to 1.95 Å", "spin_on_each_atom": {"HSE06": 0.042, "DD-PBE0": 0.041, "r²SCAN": 0.049, "PBEsol": 0.056}, "spin_in_its_sphere_in_HSE06": {"s": 0.002, "p": 0.035}, "isotropic_a_MHz": {"HSE06": -13.7, "DD-PBE0": -13.9, "r²SCAN": -14.8, "PBEsol": -10.7}, "core's_part_of_a_in_HSE06_MHz": 5.75, "axial_b_MHz": {"HSE06": -7.22, "DD-PBE0": -7.08, "r²SCAN": -8.26, "PBEsol": -8.93}, "principal_values_in_HSE06_MHz": [-28.2, -6.73, -6.31], "axis_of_b_in_HSE06": "0.79 -0.47 -0.40", "quadrupole_coupling_eQVzz/h_MHz": {"HSE06": 5.24, "DD-PBE0": 5.25, "r²SCAN": 4.98, "PBEsol": 4.88}, "η_in_HSE06": 0.46}, {"nucleus": "¹⁷O", "count": 2, "place_Å": "-1.31 -1.63 -0.78", "from_the_nearest_atom_with_the_most_spin_Å": 3.02, "neighbours": "2 Ga at 1.81 to 1.87 Å and 1 Zn at 1.87 Å", "spin_on_each_atom": {"HSE06": 0.036, "DD-PBE0": 0.035, "r²SCAN": 0.048, "PBEsol": 0.055}, "spin_in_its_sphere_in_HSE06": {"s": 0.001, "p": 0.032}, "isotropic_a_MHz": {"HSE06": -8.79, "DD-PBE0": -8.94, "r²SCAN": -10.7, "PBEsol": -6.59}, "core's_part_of_a_in_HSE06_MHz": 5.29, "axial_b_MHz": {"HSE06": -6.5, "DD-PBE0": -6.32, "r²SCAN": -8.28, "PBEsol": -8.96}, "principal_values_in_HSE06_MHz": [-21.8, -2.36, -2.23], "axis_of_b_in_HSE06": "0.42 0.65 0.64", "quadrupole_coupling_eQVzz/h_MHz": {"HSE06": 5.93, "DD-PBE0": 5.92, "r²SCAN": 5.76, "PBEsol": 5.75}, "η_in_HSE06": 0.47}, {"nucleus": "⁶⁹Ga", "count": 2, "place_Å": "3.15 -1.53 1.88", "from_the_nearest_atom_with_the_most_spin_Å": 3.21, "neighbours": "4 O at 1.83 to 1.88 Å", "spin_on_each_atom": {"HSE06": 0.001, "DD-PBE0": 0.001, "r²SCAN": 0.0, "PBEsol": 0.001}, "spin_in_its_sphere_in_HSE06": {"s": -0.001, "p": -0.002}, "isotropic_a_MHz": {"HSE06": -13.2, "DD-PBE0": -13.2, "r²SCAN": -13.9, "PBEsol": -11.8}, "axial_b_MHz": {"HSE06": 0.32, "DD-PBE0": 0.33, "r²SCAN": 0.29, "PBEsol": 0.29}, "principal_values_in_HSE06_MHz": [-13.6, -13.4, -12.6], "axis_of_b_in_HSE06": "-0.24 0.97 -0.09", "quadrupole_coupling_eQVzz/h_MHz": {"HSE06": 17.1, "DD-PBE0": 17.1, "r²SCAN": 16.8, "PBEsol": 16.9}, "η_in_HSE06": 0.23}, {"nucleus": "¹⁷O", "count": 2, "place_Å": "-2.01 -1.53 2.15", "from_the_nearest_atom_with_the_most_spin_Å": 3.08, "neighbours": "3 Ga at 1.84 to 1.94 Å", "spin_on_each_atom": {"HSE06": 0.02, "DD-PBE0": 0.019, "r²SCAN": 0.021, "PBEsol": 0.022}, "spin_in_its_sphere_in_HSE06": {"s": 0.001, "p": 0.015}, "isotropic_a_MHz": {"HSE06": -5.84, "DD-PBE0": -6.0, "r²SCAN": -5.48, "PBEsol": -3.42}, "core's_part_of_a_in_HSE06_MHz": 2.5, "axial_b_MHz": {"HSE06": -3.32, "DD-PBE0": -3.3, "r²SCAN": -3.52, "PBEsol": -3.44}, "principal_values_in_HSE06_MHz": [-12.5, -2.56, -2.47], "axis_of_b_in_HSE06": "0.73 0.47 -0.50", "quadrupole_coupling_eQVzz/h_MHz": {"HSE06": 6.88, "DD-PBE0": 6.87, "r²SCAN": 6.71, "PBEsol": 6.74}, "η_in_HSE06": 0.05}, {"nucleus": "¹⁷O", "count": 2, "place_Å": "1.81 -1.54 3.19", "from_the_nearest_atom_with_the_most_spin_Å": 2.96, "neighbours": "4 Ga at 1.88 to 2.10 Å", "spin_on_each_atom": {"HSE06": 0.019, "DD-PBE0": 0.019, "r²SCAN": 0.023, "PBEsol": 0.025}, "spin_in_its_sphere_in_HSE06": {"s": 0.001, "p": 0.015}, "isotropic_a_MHz": {"HSE06": -3.55, "DD-PBE0": -3.6, "r²SCAN": -4.79, "PBEsol": -2.87}, "core's_part_of_a_in_HSE06_MHz": 2.54, "axial_b_MHz": {"HSE06": -3.48, "DD-PBE0": -3.43, "r²SCAN": -4.07, "PBEsol": -4.15}, "principal_values_in_HSE06_MHz": [-10.5, -0.26, 0.12], "axis_of_b_in_HSE06": "0.24 -0.56 0.79", "quadrupole_coupling_eQVzz/h_MHz": {"HSE06": -2.65, "DD-PBE0": -2.65, "r²SCAN": -2.54, "PBEsol": -2.56}, "η_in_HSE06": 0.14}], "agreement_between_methods": {"about": "Each is against HSE06. The overlap is 1 − Σ|s − s′|/Σ(|s| + |s′|) over all atoms, and is 1 where their spins are the same. The counts and the mean are over the shells above that have a principal value of 5 MHz or more in HSE06, and the mean is of the changes' sizes, in the principal value whose axis lies nearest to that of HSE06's largest. DD-PBE0 has nearly HSE06's share of exact exchange in this host, so their agreement is little test.", "DD-PBE0": {"overlap_of_the_atoms'_spins": 0.99, "shells_with_the_same_sign_of_a": "8 of 8", "same_strongest_shell": true, "mean_change_in_the_largest_principal_value_percent": 0}, "r²SCAN": {"overlap_of_the_atoms'_spins": 0.93, "shells_with_the_same_sign_of_a": "8 of 8", "same_strongest_shell": true, "mean_change_in_the_largest_principal_value_percent": 12}, "PBEsol": {"overlap_of_the_atoms'_spins": 0.87, "shells_with_the_same_sign_of_a": "8 of 8", "same_strongest_shell": true, "mean_change_in_the_largest_principal_value_percent": 11}}, "host_crystal": {"space_group": "C2/m", "primitive_cell_Å": ["0.0000 3.0398 0.0000", "-1.3888 0.0000 5.6410", "6.1283 -1.5199 0.0022"], "supercell_matrix": [[-2, -2, -1], [-4, 1, 0], [1, -1, -2]], "nearest_image_Å": 12.6}, "run_times": ["a rough start in PBEsol or PBEsol+U, an HSE06 relaxation, and the couplings in HSE06 and then in the three other methods, in VASP (170 atoms): 7,109 s on 32 vCPUs (AMD EPYC)."]}